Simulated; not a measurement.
{"formula": "Rb8Co3O8", "space_group": "C2/m", "property": "effective masses", "method": {"name": "r²SCAN+U without spin–orbit coupling or phonons, as the bare bands' conductivity masses, averaged over each edge's carriers at 300 K", "program": "The DFT code and BoltzTraP2 26.3.1"}, "notes": ["A carrier's mass is the harmonic mean over directions.", "The distance to the next band is the least at one k-point, among the states within 0.1 eV of the edge.", "A density-of-states mass is that of one band with both spins which would hold as many carriers.", "The moments are held in their order, which a real crystal may have lost at 300 K. Another order, even of nearly the same energy, can halve or double a heavy mass.", "Values are capped at 50 mₑ. A heavier mass is only rough, and the interpolation's noise can make it far too light.", "These masses can depend strongly on the U, and with the same U two codes differed by a quarter in one of our tests. Real carriers in such a crystal may hop as small polarons, which are left out.", "The remaining notes are on the crystal's structure and ground state.", "In our tests on oxides, the gap in r²SCAN with a U missed measured ones by 0.5 eV on average, and was about as often too wide as too narrow.", "r²SCAN+U can choose the wrong magnetic order, or give one to a crystal that really has none."], "caution": "Some of these results are doubtful; see the notes after them.", "structure": {"cell": {"a": 20.187, "b": 5.692, "c": 8.159, "beta": 107.56}, "sites": [["Rb", "4i", 0.1065, 0, 0.4496], ["Rb", "4i", 0.1708, 0, 0.963], ["Rb", "4i", 0.3037, 0, 0.7081], ["Rb", "4i", 0.472, 0, 0.2593], ["Co", "2a", 0, 0, 0], ["Co", "4i", 0.3124, 0, 0.3029], ["O", "4i", 0.0197, 0, 0.81], ["O", "4i", 0.2285, 0, 0.3292], ["O", "4i", 0.322, 0, 0.095], ["O", "4i", 0.388, 0, 0.4846]], "relaxed_in": "r²SCAN+U (U = 2.3 eV on Co)", "starting_structure": "a calculated one from the Alexandria database"}, "values": {"electron_mass_mₑ": "over 50", "electron_masses_by_direction_mₑ": {"along b": 22, "at 4° from the normal to the ab plane": "over 50", "at 4° from a": "over 50"}, "electron_density_of_states_mass_mₑ": 11, "effective_density_of_conduction_states_at_300_K_per_cm3": 8.9e+20, "conduction_bottom_at": "Γ", "distance_to_the_next_conduction_band_of_its_spin_eV": 0.23, "distance_to_the_conduction_bottom_of_the_other_spin_eV": 0.35, "hole_mass_mₑ": 22, "hole_masses_by_direction_mₑ": {"at 2° from c": 8.2, "at 2° from the normal to the bc plane": "over 50", "along b": "over 50"}, "hole_density_of_states_mass_mₑ": 16, "effective_density_of_valence_states_at_300_K_per_cm3": 1.6e+21, "valence_top_at": "Γ", "distance_to_the_next_valence_band_of_its_spin_eV": 0.0, "distance_to_the_valence_top_of_the_other_spin_eV": 0.67}, "ground_state": {"method": "r²SCAN+U", "program": "dft", "energy_above_hull_meV_per_atom": 6, "magnetic_order": "ferromagnetic", "kind_of_order_is_decided_in_this_method": false}, "notes_on_the_results": {"notes": ["Electrons, whose edge lies at Γ: 22.4 mₑ along b, 430 at 4° from the normal to the ab plane and 890 at 4° from a, with a harmonic mean of 62. Their density-of-states mass, that of one band with both spins which would hold as many carriers as all their valleys do, is 10.8 mₑ. At the edge's own wavevector, the next band of its spin lies 0.36 eV higher. Among the states within 0.1 eV of the edge, that vertical distance falls to about 0.23 eV. The other spin's edge lies about 0.35 eV higher.", "Holes, whose edge lies at Γ: 8.20 mₑ at 2° from c, 85 at 2° from the normal to the bc plane and 360 along b, with a harmonic mean of 22.0. Their density-of-states mass, that of one band with both spins which would hold as many carriers as all their valleys do, is 15.7 mₑ. At the edge's own wavevector, the next band of its spin lies 0.01 eV lower. Among the states within 0.1 eV of the edge, that vertical distance falls to zero. The other spin's edge lies about 0.67 eV lower.", "The remaining notes are on the crystal's structure and ground state.", "The magnetic order is undecided, since the lowest states are too close to rank with confidence."], "on_the_method": {"known_error": "We have no test on magnets or on bands as narrow as its electrons' and holes', whose masses depend strongly on the functional and the U, and whose real carriers often hop as small polarons."}}, "run_times": {"this_property": ["r²SCAN+U single point with band energies, 5 runs (19 atoms, 120 k-points, spin-polarised): from 28 s (bands at 40 k-points) to 3.2 min (bands at 320 k-points) on 16 vCPUs, summing to 7.4 min.", "BoltzTraP2, band interpolation and Boltzmann transport (19 atoms, 12 bands, 152 irreducible k-points): 4 s on 4 vCPUs (Intel Xeon).", "Together these used 2.0 vCPU-hours."]}}